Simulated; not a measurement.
{"formula": "BaPuO4", "space_group": "Pbcm", "property": "effective masses", "method": {"name": "r²SCAN without spin–orbit coupling or phonons, as the bare bands' conductivity masses, averaged over each edge's carriers at 300 K", "program": "The DFT code and BoltzTraP2 26.3.1"}, "notes": ["A carrier's mass is the harmonic mean over directions.", "The distance to the next band is the least at one k-point, among the states within 0.1 eV of the edge.", "A density-of-states mass is that of one band with both spins which would hold as many carriers.", "The moments are held in their order, which a real crystal may have lost at 300 K. Another order, even of nearly the same energy, can halve or double a heavy mass.", "Values are capped at 50 mₑ. A heavier mass is only rough, and the interpolation's noise can make it far too light.", "In reality an actinide's 5f bands are much changed by spin–orbit coupling and by correlation, which are left out, so the figures for any edge that is made of them are only a rough guide.", "Coordinates of k are in the reciprocal axes of the conventional cell.", "The remaining notes are on the crystal's structure and ground state.", "A partly filled 5f shell has several states in r²SCAN, and a calculation can end in one that is up to 0.1 eV per atom above the lowest, with another gap and another ranking of the magnetic orders.", "r²SCAN puts the filled 5f levels of plutonium too high and the empty ones too low, so the real gap may be much wider than r²SCAN's, as it was by 1.5 to 2 eV in our tests of three dioxides.", "With spin–orbit coupling a gap in r²SCAN is usually too narrow, so it needn't be nearer the real one than the gap without.", "r²SCAN can choose the wrong magnetic order, or give one to a crystal that really has none."], "caution": "Some of these results are doubtful; see the notes after them.", "values": {"electron_mass_mₑ": 5.7, "electron_masses_by_direction_mₑ": {"along b": 2.9, "along c": 6.2, "along a": "over 50"}, "electron_density_of_states_mass_mₑ": 7.1, "effective_density_of_conduction_states_at_300_K_per_cm3": 4.8e+20, "conduction_bottom_at": "near k = (0.5, 0, 0.33)", "distance_to_the_next_conduction_band_of_its_spin_eV": 0.0, "distance_to_the_conduction_bottom_of_the_other_spin_eV": 0.77, "hole_mass_mₑ": 11, "hole_masses_by_direction_mₑ": {"along c": 5.7, "along b": 11, "along a": "over 50"}, "hole_density_of_states_mass_mₑ": 11, "effective_density_of_valence_states_at_300_K_per_cm3": 9.3e+20, "valence_top_at": "Γ", "distance_to_the_next_valence_band_of_its_spin_eV": 0.0, "distance_to_the_valence_top_of_the_other_spin_eV": 0.98}, "structure": {"cell": {"a": 5.66, "b": 8.136, "c": 8.256}, "sites": [["Ba", "4d", 0.4711, 0.1995, 0.25], ["Pu", "4a", 0, 0, 0], ["O", "4c", 0.1532, 0.25, 0], ["O", "4d", 0.1195, 0.5247, 0.25], ["O", "8e", 0.2921, 0.5745, 0.5705]], "relaxed_in": "r²SCAN", "starting_structure": "a calculated one from the Alexandria database"}, "ground_state": {"method": "r²SCAN", "program": "dft", "energy_above_hull_meV_per_atom": 0, "magnetic_order": "ferromagnetic", "kind_of_order_is_decided_in_this_method": false}, "notes_on_the_results": {"notes": ["Electrons, whose edge lies at a point near k = (0.5, 0, 0.33): 2.91 mₑ along b, 6.24 along c and 51 along a, with a harmonic mean of 5.73. Their density-of-states mass, that of one band with both spins which would hold as many carriers as all their valleys do, is 7.12 mₑ. At the edge's own wavevector, the next band of its spin lies 0.05 eV higher. Among the states within 0.1 eV of the edge, that vertical distance falls to zero. The other spin's edge lies about 0.77 eV higher.", "Holes, whose edge lies at Γ: 5.72 mₑ along c, 11.4 along b and 330 along a, with a harmonic mean of 11.3. Their density-of-states mass, that of one band with both spins which would hold as many carriers as all their valleys do, is 11.2 mₑ. At the edge's own wavevector, the next band of its spin lies 0.07 eV lower. Among the states within 0.1 eV of the edge, that vertical distance falls to zero. The other spin's edge lies about 0.98 eV lower.", "HSE06 puts the conduction bottom at Γ, so the electrons' masses may differ from these.", "The gap of these bands, 0.82 eV, is well under HSE06's, 2.49, so their edges may be other states than the real ones, or have other shapes.", "The remaining notes are on the crystal's structure and ground state.", "The ground state's moments on plutonium are the spins alone, without the orbital moments that spin–orbit coupling brings. The real moments on plutonium, and their order, may be quite different, or they may vanish.", "The magnetic order is undecided, since the lowest states are too close to rank with confidence."], "on_the_method": {"known_error": "We have no test on magnets or on bands as narrow as its electrons' and holes', whose masses depend strongly on the functional, and whose real carriers often hop as small polarons."}}, "run_times": {"this_property": ["r²SCAN single point with band energies, 6 runs (24 atoms, 128 k-points, spin-polarised): from 77 s (bands at 2 k-points) to 3.4 min (bands at 244 k-points) on 16 vCPUs, summing to 14 min.", "BoltzTraP2, band interpolation and Boltzmann transport (24 atoms, 12 bands, 456 irreducible k-points): 4 s on 4 vCPUs (AMD EPYC).", "Together these used 3.7 vCPU-hours."]}}